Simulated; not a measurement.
{"formula": "RbBS3", "space_group": "P2_1/c", "property": "point defect", "of": {"defect": "B vacancy"}, "method": {"name": "HSE06 supercell at one k-point, with the atoms held where r²SCAN left them after a search in PBEsol, and corrected for its size", "program": "VASP 6.6.1, with our DFT code for the band gap and the permittivities, and pydefect 0.10.1 for the correction"}, "notes": ["Charges from +3 to −3 were calculated, in a supercell of 60 atoms whose images lie 10.3 Å apart. There, at one mean-value k-point, away from Γ, VASP relaxed 20 defect structures with PBEsol, and then, with r²SCAN, the best at each charge that the defect held. A relaxation stops, often at its first step in the second functional, once it is predicted to gain under 4 meV more in the first or 8 meV in the second, and that gain is counted. One that runs out of steps may have up to 50 meV left. The size correction (after Kumagai and Oba) uses a static permittivity of 5.9 to 9.0 by axis.", "Only the nearest neighbours are listed, so longer bonds may be left out.", "The remaining notes are on the crystal's structure and ground state.", "The gap in r²SCAN is typically 20 to 30% too narrow, by our tests."], "caution": "Some of these results are doubtful; see the notes after them.", "values": {"host_band_gap_eV": 3.47, "stable_charges": [1, 0, -1, -3], "further_charges_may_be_stable": true, "transition_levels": [{"charges": "+1/0", "above_valence_band_eV": 0.89, "below_conduction_band_eV": 2.58}, {"charges": "0/-1", "above_valence_band_eV": 0.97, "below_conduction_band_eV": 2.5}, {"charges": "-1/-3", "above_valence_band_eV": 2.59, "below_conduction_band_eV": 0.88}]}, "structure": {"cell": {"a": 7.128, "b": 11.925, "c": 5.83, "beta": 105.04}, "sites": [["Rb", "4e", 0.2412, 0.0802, 0.2976], ["B", "4e", 0.2084, 0.7317, 0.1839], ["S", "4e", 0.0557, 0.6962, 0.8731], ["S", "4e", 0.31, 0.5972, 0.348], ["S", "4e", 0.4337, 0.6772, 0.6689]], "relaxed_in": "r²SCAN", "starting_structure": "a measured one from the Crystallography Open Database"}, "ground_state": {"method": "r²SCAN", "program": "our DFT code", "energy_above_hull_meV_per_atom": 0, "magnetic_order": "none"}, "notes_on_the_results": {"notes": ["VASP then ran HSE06 on five of the defect's structures and on the perfect cell, with the atoms held. Those are the states that were stable in r²SCAN or might become so, and the hybrid hasn't tested any other charge. The valence-band top is the perfect cell's highest level, moved by r²SCAN's step from its k-point to the true top, and the gap of 3.5 eV is HSE06's by our DFT code.", "As the Fermi level rises through the gap, the defect's charge goes from +1 to 0, then −1, then −3. (+1/0) lies 0.89 eV above the valence-band top and 2.58 eV below the conduction-band bottom. (0/−1) lies 0.97 eV above the valence-band top and 2.50 eV below the conduction-band bottom. (−1/−3) lies 2.59 eV above the valence-band top and 0.88 eV below the conduction-band bottom. It takes more than one electron at once (negative U), and there the charge −2 lies 0.10 eV higher.", "Counting from the valence-band top, the study from r²SCAN's energies, in the same gap, has (+1/0) at 0.67 eV; (0/−1) at 1.03 eV; (−1/−2) at 2.45 eV; (−2/−3) at 2.63 eV.", "At a charge of +1, one S atom nearby moves 1.1 Å, and then has 2 S at 2.03 to 2.15 Å, while 3 other S atoms move 0.6 to 0.8 Å, and 4 atoms have between them formed 2 S–S bonds of 2.14 Å. At a charge of 0, with one unpaired electron and 85% of the atoms' spin on two S, one S atom nearby moves 1.1 Å, and then has 2 S at 2.02 to 2.09 Å, while 2 other S atoms move 0.6 to 0.7 Å away from the site. At a charge of −1, one S atom nearby moves 1.0 Å, and then has 2 S at 2.02 to 2.09 Å, while one other S atom moves 0.8 Å away from the site. At a charge of −3, its 4 nearest S (at first 1.90 to 1.96 Å away) move by 0.4 to 0.8 Å outwards.", "The study in r²SCAN has these doubts, which the hybrid hasn't tested. Two or more of the vacancy's holes can bond the anions around it in many ways, and the search began from few of those. In our tests on cations' vacancies a wider one lowered some states by over 1 eV, and changed the stable charges of 25 of 38, mostly by adding a positive one low in the gap. So at the charges that hold that many holes the energy may be too high, and a stable charge or a level may be missing or wrong.", "The charge 0 is stable by only 0.04 eV, which is within this method's error, so it may not be stable at all. In the study in r²SCAN, the last electron at a charge of −3 is bound hardly more deeply, if at all, than one that traps itself in the perfect crystal, which gains 1.38 eV with its self-interaction avoided. So it may belong or pass to the host, and that charge may not be stable. HSE06 often makes so wide a gap too narrow, by a few tenths of an eV or, in the widest, by over 2 eV, so levels may lie further from one edge or both than is given, and one just inside the true gap may be missed."], "on_the_method": {"known_error": "This sort of defect wasn't checked systematically, but donors' levels deeper than 0.1 eV were 0.3 eV from measured ones on average, and anion vacancies' 0.5 eV."}}, "run_times": {"this_property": ["Our DFT code, r²SCAN single point (20 atoms, 24 k-points): 10 s on 4 vCPUs (Intel Xeon).", "Our DFT code, HSE06 single point with band energies (20 atoms, 24 k-points, bands at 4 k-points): 93 s on 32 vCPUs (AMD EPYC).", "Our DFT code, r²SCAN single point with band energies (20 atoms, 40 k-points, bands at 4 k-points): 23 s on 4 vCPUs (AMD EPYC).", "Our DFT code, r²SCAN DFPT Γ-point phonons, permittivity and Born charges with their ground state (20 atoms, 40 k-points, further k-points of its own for the field's response): 43 s on 16 vCPUs (AMD EPYC).", "pydefect, finite-size charge corrections, 25 runs: 2 to 4 s each on 4 vCPUs, summing to 72 s.", "Its runs, timed or not, include those on the perfect crystal, and the semilocal search for the defect's structures."]}}